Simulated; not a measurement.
{"series": "the reactions of one N vacancy (at N240, a vacancy of N) in a stack of Si₃N₄ on the polar faces of GaN, by the reagent", "what_changes": "the reagent", "about": "These values are gathered from the members' own records, and the series may have further members that aren't given here. A pair of members is compared in the methods that have both. The methods disagree on it if two put it in opposite orders, each by more than any stated margin, and it's otherwise too close to tell if one is within that margin. Signs are counted likewise. A percentage is null where the mean size is within the margin. Agreement between methods doesn't show that they're right.", "quantities": [{"quantity": "the barrier from the start, in eV", "methods_and_checks": ["Plane-wave PAW DFT, with waves that fade out about a cutoff of 510 eV and end at 561, the one k-point (¼, ¼, ¼) and 0.01 eV of Gaussian smearing. A learned potential proposed each route, and r²SCAN and HSE06 each relaxed its ends and its elastic band, unless a member's note says otherwise. The other hybrids are single points on HSE06's path, and the other functionals on r²SCAN's. Each member has its own lowest route, so the partner atoms can differ, as well as what the series changes. A route has a start and an end. Each is this route's own local minimum, with the reactants or the products side by side, and their lowest form can lie well under it. Against 10 measured activation energies of H₂'s reaction with dangling bonds and of the H's loss, with zero-point terms, HSE06 was 0.35 eV off on average (16% of their size). That missed our marks, but beat predicting no change between like cases. The others' mean misses were: HISS 0.36 eV (17%), r²SCAN 0.39 eV (18%). At the Si and Ge of a channel, its barriers counted from H₂ in the gas were on average 0.33 eV too low (21%), and its energies to free an H atom 0.48 eV too high (18%). Some of the measured barriers count from H₂ dissolved in the oxide, which could move that first error by 0.1 eV (6%) either way. Those are all in Si, SiGe, SiC or SiO₂, and no other material's, passivant's or step's energy was checked."], "members": [{"member": "H that leaves", "note": "The step is H in the N vacancy → the vacancy + H on a nearby anion, in a cell of charge +2.", "HSE06": 1.51, "HISS": 1.65, "r²SCAN": 1.37}, {"member": "H₂", "note": "The step is the N vacancy + H₂ → 2 H on its cations, in a cell of charge +1. In HSE06 and r²SCAN the step between the relaxed ends differs from its name, as Si218–Si229 also breaks and Si229–H294 also forms.", "HSE06": 0.61, "HISS": 0.69, "r²SCAN": 0.48}], "agreement": {"margin": 0.05, "all methods": {"on_each_member's_sign": {"agree": 2, "disagree": 0}, "on_each_pair's_order": {"agree": 1, "disagree": 0}}, "HISS against HSE06": {"on_each_member's_sign": {"agree": 2, "disagree": 0}, "on_each_pair's_order": {"agree": 1, "disagree": 0}, "mean_difference": 0.11, "mean_absolute_difference_as_percent_of_the_mean_size": 10.4, "mean_absolute_difference_in_changes_between_members_as_percent_of_their_mean_size": 6.7}, "r²SCAN against HSE06": {"on_each_member's_sign": {"agree": 2, "disagree": 0}, "on_each_pair's_order": {"agree": 1, "disagree": 0}, "mean_difference": -0.135, "mean_absolute_difference_as_percent_of_the_mean_size": 12.7, "mean_absolute_difference_in_changes_between_members_as_percent_of_their_mean_size": 1.1}}}, {"quantity": "the reverse barrier, in eV", "methods_and_checks": ["Plane-wave PAW DFT, with waves that fade out about a cutoff of 510 eV and end at 561, the one k-point (¼, ¼, ¼) and 0.01 eV of Gaussian smearing. A learned potential proposed each route, and r²SCAN and HSE06 each relaxed its ends and its elastic band, unless a member's note says otherwise. The other hybrids are single points on HSE06's path, and the other functionals on r²SCAN's. Each member has its own lowest route, so the partner atoms can differ, as well as what the series changes. A route has a start and an end. Each is this route's own local minimum, with the reactants or the products side by side, and their lowest form can lie well under it. Against 10 measured activation energies of H₂'s reaction with dangling bonds and of the H's loss, with zero-point terms, HSE06 was 0.35 eV off on average (16% of their size). That missed our marks, but beat predicting no change between like cases. The others' mean misses were: HISS 0.36 eV (17%), r²SCAN 0.39 eV (18%). At the Si and Ge of a channel, its barriers counted from H₂ in the gas were on average 0.33 eV too low (21%), and its energies to free an H atom 0.48 eV too high (18%). Some of the measured barriers count from H₂ dissolved in the oxide, which could move that first error by 0.1 eV (6%) either way. Those are all in Si, SiGe, SiC or SiO₂, and no other material's, passivant's or step's energy was checked."], "members": [{"member": "H that leaves", "note": "The step is H in the N vacancy → the vacancy + H on a nearby anion, in a cell of charge +2.", "HSE06": 2.31, "HISS": 2.53, "r²SCAN": 2.14}, {"member": "H₂", "note": "The step is the N vacancy + H₂ → 2 H on its cations, in a cell of charge +1. In HSE06 and r²SCAN the step between the relaxed ends differs from its name, as Si218–Si229 also breaks and Si229–H294 also forms.", "HSE06": 1.0, "HISS": 1.06, "r²SCAN": 0.98}], "agreement": {"margin": 0.05, "all methods": {"on_each_member's_sign": {"agree": 2, "disagree": 0}, "on_each_pair's_order": {"agree": 1, "disagree": 0}}, "HISS against HSE06": {"on_each_member's_sign": {"agree": 2, "disagree": 0}, "on_each_pair's_order": {"agree": 1, "disagree": 0}, "mean_difference": 0.14, "mean_absolute_difference_as_percent_of_the_mean_size": 8.5, "mean_absolute_difference_in_changes_between_members_as_percent_of_their_mean_size": 12.2}, "r²SCAN against HSE06": {"on_each_member's_sign": {"agree": 2, "disagree": 0}, "on_each_pair's_order": {"agree": 1, "disagree": 0}, "mean_difference": -0.095, "mean_absolute_difference_as_percent_of_the_mean_size": 5.7, "mean_absolute_difference_in_changes_between_members_as_percent_of_their_mean_size": 11.5}}}, {"quantity": "the reaction energy, in eV", "methods_and_checks": ["Plane-wave PAW DFT, with waves that fade out about a cutoff of 510 eV and end at 561, the one k-point (¼, ¼, ¼) and 0.01 eV of Gaussian smearing. A learned potential proposed each route, and r²SCAN and HSE06 each relaxed its ends and its elastic band, unless a member's note says otherwise. The other hybrids are single points on HSE06's path, and the other functionals on r²SCAN's. Each member has its own lowest route, so the partner atoms can differ, as well as what the series changes. A route has a start and an end. Each is this route's own local minimum, with the reactants or the products side by side, and their lowest form can lie well under it. Against 10 measured activation energies of H₂'s reaction with dangling bonds and of the H's loss, with zero-point terms, HSE06 was 0.35 eV off on average (16% of their size). That missed our marks, but beat predicting no change between like cases. The others' mean misses were: HISS 0.36 eV (17%), r²SCAN 0.39 eV (18%). At the Si and Ge of a channel, its barriers counted from H₂ in the gas were on average 0.33 eV too low (21%), and its energies to free an H atom 0.48 eV too high (18%). Some of the measured barriers count from H₂ dissolved in the oxide, which could move that first error by 0.1 eV (6%) either way. Those are all in Si, SiGe, SiC or SiO₂, and no other material's, passivant's or step's energy was checked."], "members": [{"member": "H that leaves", "note": "The step is H in the N vacancy → the vacancy + H on a nearby anion, in a cell of charge +2.", "HSE06": -0.8, "HISS": -0.88, "r²SCAN": -0.77}, {"member": "H₂", "note": "The step is the N vacancy + H₂ → 2 H on its cations, in a cell of charge +1. In HSE06 and r²SCAN the step between the relaxed ends differs from its name, as Si218–Si229 also breaks and Si229–H294 also forms.", "HSE06": -0.39, "HISS": -0.38, "r²SCAN": -0.5}], "agreement": {"margin": 0.05, "all methods": {"on_each_member's_sign": {"agree": 2, "disagree": 0}, "on_each_pair's_order": {"agree": 1, "disagree": 0}}, "HISS against HSE06": {"on_each_member's_sign": {"agree": 2, "disagree": 0}, "on_each_pair's_order": {"agree": 1, "disagree": 0}, "mean_difference": -0.035, "mean_absolute_difference_as_percent_of_the_mean_size": 7.6, "mean_absolute_difference_in_changes_between_members_as_percent_of_their_mean_size": 22.0}, "r²SCAN against HSE06": {"on_each_member's_sign": {"agree": 2, "disagree": 0}, "on_each_pair's_order": {"agree": 1, "disagree": 0}, "mean_difference": -0.04, "mean_absolute_difference_as_percent_of_the_mean_size": 11.8, "mean_absolute_difference_in_changes_between_members_as_percent_of_their_mean_size": 34.1}}}]}